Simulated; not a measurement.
{"formula": "Ni5Pt2Sb", "space_group": "Fmmm", "property": "Mössbauer parameters", "of": {"nucleus": "121Sb"}, "method": {"name": "r²SCAN", "program": "dft", "known_error": "In our tests its isomer shifts missed 16 measured ones by 0.5 mm/s on average, and its quadrupole couplings missed 83 measured ones of various elements, three of them Sb's, by 10% in the median."}, "notes": ["The parameters are for atoms at rest. Velocities are for the γ ray of 37.13 keV. The coupling is eQVzz, for the ground level's tabulated quadrupole moment Q of −543 mb (Stone, IAEA, INDC(NDS)-0833, 2021).", "The hyperfine field rests on the calculated magnetic order, leaves out its orbital and dipolar parts, and isn't given as a value. At Sb in Pd₂MnSb it was 15% too large (Phys. Rev. C 13, OSTI 7362589).", "The isomer shift is against InSb, from the density at the nucleus by a straight line that is fitted to the measured shifts of 16 sites. In our tests that line put InSb itself at +0.47 mm/s, and not at zero. How well it ranks similar crystals hasn't been tested.", "Spin–orbit coupling is left out, which can move the gradients at and beside Pt and Sb. In our tests it moved some heavy elements' by next to nothing, and Bi's in Bi₂Se₃ by over half.", "The gradients are those of the magnetic state, whose order, uneven filling of the orbitals or slight distortion can give a site a gradient or an asymmetry that the structure's symmetry forbids.", "The remaining notes are on the crystal's structure and ground state.", "r²SCAN can give a metal moments that are too large, or that the real one lacks, and can choose the wrong order."], "caution": "The crystal's structure or ground state is in some doubt; see the notes after the results.", "values": {"sites": {"Sb": {"isomer_shift_mm_per_s": 2.9, "quadrupole_coupling_mm_per_s": -2.69, "Vzz_1e21_V_per_m2": 6.14, "asymmetry": 0.28, "Vzz_axis": "along c (towards a neighbouring Pt)", "contact_hyperfine_field_T": null}}}, "structure": {"cell": {"a": 5.296, "b": 7.236, "c": 10.776}, "sites": [["Ni", "4a", 0, 0, 0], ["Ni", "16j", 0.25, 0.25, 0.1219], ["Pt", "8i", 0, 0, 0.2415], ["Sb", "4b", 0, 0, 0.5]], "relaxed_in": "r²SCAN", "starting_structure": "a calculated one from the Alexandria database"}, "ground_state": {"method": "r²SCAN", "program": "dft", "energy_above_hull_meV_per_atom": 79, "magnetic_order": "ferromagnetic", "kind_of_order_is_decided_in_this_method": false}, "notes_on_the_results": {"notes": ["At Sb the calculation gives a contact hyperfine field of +25.7 T, counted as positive along the crystal's net spin moment.", "By Löwdin's projections, Sb's valence shell holds 1.58 s and 3.62 p electrons, of which the p orbital along the axis of Vzz holds 1.16 electrons, and the two across it 1.23 each on average. These counts move charge from anions to cations, so they compare only between sites with like neighbours, and to about 0.03 electron. In our tests an imbalance of under 0.2 electron followed the gradient poorly. In a few test crystals an s electron was worth about −19 mm/s of shift, and a p electron +1.", "The remaining notes are on the crystal's structure and ground state.", "The magnetic order is undecided, since the lowest states are too close to rank with confidence."]}, "run_times": {"this_property": ["r²SCAN single point with electric field gradients, 2 runs (8 atoms, spin-polarised): 1.7 min (1,728 k-points) and 3.0 min (3,888 k-points) on 16 vCPUs (AMD EPYC).", "r²SCAN single point (8 atoms, 1,080 k-points, spin-polarised): 69 s on 16 vCPUs (AMD EPYC).", "Together these used 94 vCPU-minutes."]}}